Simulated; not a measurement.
{"formula": "CsThSe2Cl", "space_group": "P2_1/m", "property": "orbital make-up of the electronic states", "method": {"name": "r²SCAN+rVV10, with Löwdin's projections of the states", "program": "our DFT code", "known_error": "In our tests on 61 crystals, our DFT code and VASP agreed within 0.05 eV on a centre and 1 point on a share nine times in ten, but another choice of orbitals often changes a share by 10 to 60% of itself, and typically moves a centre by 0.1 eV, or by 0.3 for an early metal's d and 0.7 for a metal's p."}, "notes": ["Our DFT code projects the states on free atoms' orbitals, made orthogonal by Löwdin's method, and our own script averages over energy, so counts and shares are approximate.", "A shell's centre is the mean energy of the middle 80% of its filled states, over all its element's atoms, and its marks are the means around their 10% and 90% points. Its count includes its share of the bonds, so a formally empty shell has one too.", "Energies are from the valence-band top, and states are counted down to −12 eV, or −17 for Cs 5p, Th 6d, Se 4p and Cl 3p. A shell may have gaps between its marks, so its centre is a mean and needn't be a level. Weight in a distant band can pull a mark far out, and the centre too.", "The shares of the highest filled and the lowest empty state are means over any states that are degenerate with them. Those within 0.3 eV can differ, since a flatter band nearby can outweigh that state.", "In reality the 5f states of Th are much changed by spin–orbit coupling and by correlation, which are left out, so their figures are only a rough guide.", "The rest of the states lies in shells that aren't named, such as most elements' outer s, or in no orbital, as between the atoms. Most metals' empty p shells aren't projected on, so their neighbours' counts and shares take in part of that weight.", "The empty d shell of Cs isn't projected on, so the other atoms' shares take in part of that weight.", "The d shell of Th is wide enough to take in part of the neighbours' states, so its weight in the filled states can be too high.", "The f shell of Th is empty in the free atom, so its count is mixed in from other states, and its weight in the filled states depends much on the projection.", "r²SCAN puts the empty f levels of Th too low, so their share of the lowest empty states can be too high.", "These states are calculated without spin–orbit coupling, which would split Cs 5p, Se 4p, Th 5f and Th 6d.", "The remaining notes are on the crystal's structure and ground state.", "The gap in r²SCAN+rVV10 is typically 20 to 30% too narrow, by our tests."], "caution": "The crystal's structure or ground state is in some doubt; see the notes after the results.", "structure": {"cell": {"a": 9.536, "b": 4.324, "c": 9.267, "beta": 103.17}, "sites": [["Cs", "2e", 0.2178, 0.25, 0.3153], ["Th", "2e", 0.3521, 0.25, 0.8193], ["Se", "2e", 0.613, 0.25, 0.3692], ["Se", "2e", 0.6631, 0.25, 0.9641], ["Cl", "2e", 0.0642, 0.25, 0.7189]], "relaxed_in": "r²SCAN+rVV10", "starting_structure": "a calculated one from the Alexandria database"}, "values": {"filled_shells": {"Cs 5p": {"electrons_per_atom": 6.0, "centre_eV": -7.34, "lower_mark_eV": -7.6, "upper_mark_eV": -7.2}, "Th 6d": {"electrons_per_atom": 2.2, "centre_eV": null, "lower_mark_eV": null, "upper_mark_eV": -0.7}, "Th 5f": {"electrons_per_atom": 0.6, "centre_eV": -0.87, "lower_mark_eV": -3.7, "upper_mark_eV": -0.2}, "Se 4p": {"electrons_per_atom": 4.7, "centre_eV": -1.05, "lower_mark_eV": -2.3, "upper_mark_eV": -0.2}, "Cl 3p": {"electrons_per_atom": 5.5, "centre_eV": -2.61, "lower_mark_eV": -3.2, "upper_mark_eV": -1.8}}, "shares_within_0.3_eV_of_the_valence_band_top_percent": {"Se 4p": 83, "Th 5f": 8, "Th 6d": 3, "Cl 3p": 2, "the rest": 4}, "shares_within_0.3_eV_of_the_conduction_band_bottom_percent": {"Th 6d": 58, "Th 5f": 17, "Se 4p": 11, "the rest": 14}, "shares_of_the_highest_filled_state_percent": {"Se 4p": 83, "Th 5f": 11, "Th 6d": 3, "Cl 3p": 2, "the rest": 2}, "shares_of_the_lowest_empty_state_percent": {"Th 6d": 63, "Se 4p": 10, "Th 5f": 9, "the rest": 19}}, "ground_state": {"method": "r²SCAN+rVV10", "program": "our DFT code", "energy_above_hull_meV_per_atom": 63, "magnetic_order": "none"}, "notes_on_the_results": {"notes": ["Part of Th 6d lies far down, among the s bands, which pull its lower mark down to −11.3 eV, and can pull its centre too, which comes out at −2.85 eV, so neither is given as a value.", "The highest energy at which Cs 5p holds most of the states is −7.12 eV, and the next band begins 3.85 eV above that.", "The remaining notes are on the crystal's structure and ground state.", "The crystal's relaxation moved far from the starting structure."]}, "run_times": {"this_property": ["Our DFT code, r²SCAN+rVV10 single point with density of states (10 atoms, 54 k-points, 468-point k-mesh for the density of states): 47 s on 16 vCPUs (Intel Xeon)."]}}